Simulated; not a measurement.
{"formula": "Pt2TiAl", "space_group": "C2/m", "property": "Bader charges", "method": {"name": "r²SCAN, with Bader's analysis of the density", "program": "our DFT code", "known_error": "In our tests on over 100 crystals, our DFT code's and VASP's mean charges of an element differed by 0.01 e in the median, and by about 0.3 e at most, in perchlorates, where our DFT code's match a calculation with all the electrons."}, "notes": ["A Bader charge is not an oxidation state: in a salt it's usually smaller, and in an alloy it also counts how the atoms share the space.", "Our own script averages the atoms' charges, and gives any maximum of the density on a bond between two like atoms of a non-metal or metalloid to those atoms.", "Electrons between the atoms, as in an electride, count as an atom's unless the density has a maximum there.", "The values leave out spin–orbit coupling.", "The remaining notes are on the crystal's structure and ground state.", "r²SCAN can give a metal moments that are too large, or that the real one lacks, and can choose the wrong order."], "structure": {"cell": {"a": 8.446, "b": 6.887, "c": 4.141, "beta": 95.31}, "sites": [["Pt", "8j", 0.1227, 0.225, 0.25], ["Ti", "4i", 0.3893, 0, 0.2606], ["Al", "4i", 0.1396, 0, 0.7493]], "relaxed_in": "r²SCAN", "starting_structure": "a calculated one from the Alexandria database"}, "values": {"mean_charges_e": {"Pt": -1.78, "Ti": 1.46, "Al": 2.1}, "mean_basin_volumes_Å3": {"Pt": 22.5, "Ti": 9.6, "Al": 5.3}}, "ground_state": {"method": "r²SCAN", "program": "our DFT code", "energy_above_hull_meV_per_atom": 40, "magnetic_order": "antiferromagnetic"}, "notes_on_the_results": {"notes": ["The remaining notes are on the crystal's structure and ground state.", "Another structure of this formula, one built by analogy with a form of TiPt₂Zn, in space group Pmmn, lies 36 meV per atom below the crystal."]}, "run_times": {"this_property": ["Our DFT code, r²SCAN single point with Bader charges (16 atoms, 360 k-points, spin-polarised): 59 s on 16 vCPUs (Intel Xeon)."]}}